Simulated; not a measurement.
{"material": "amorphous SiO₂/largely crystalline HfO₂ with an oxide layer of 50% Ce and 50% Gd, at 10.9×10¹⁴ cations/cm²", "family": "thinner and thicker dipole layers between amorphous silica and largely crystalline hafnia", "design": {"dopant": "Ce", "codopant": "Gd", "share": 50, "cations": 12}, "added_cations_1e14_per_cm2": {"Ce": 5.44, "Gd": 5.44}, "method": "Learned potentials made this structure. NEP89 quenched the two films, and PET-MAD relaxed them, and then, with every mass set to 25 u, melted the middle of the stack at 5000 K, held it at 3200 K for 4.5 ps, cooled it to 1400 K in 9 ps and then to 100 K, and relaxed it. r²SCAN in VASP at 420 eV (PAW, Γ point, dipole correction) then relaxed it for up to 12 steps, towards 0.12 eV/Å. Atoms tagged 0 stayed where the potentials put them, and those tagged 2 moved as one body. A threshold shift is the vacuum step of a blank, which is the same stack with a layer of HfO₂, less this stack's. The learned potential is poor for open 4f shells, so it melted Y in place of Gd, and only the DFT relaxation tells the two apart. There Gd is trivalent, with its 4f electrons held in the core, so their levels are left out of the gap. Our DFT code has no PAW file of Eu, Gd or Yb with 4f in the core, so VASP calculated these cells. The undoped ones are our DFT code's. The blank's layer has as many cations as this one. What HSE06 adds to the blank is taken from a blank with eight. No cell was tested for whether bonds still join the silica to the hafnia.", "check_against_measurements": "At this dose the method failed its check. With La, Al and Y, mean shifts from the blank were 0.37 V off, where predicting no shift gives 0.29, though the three came out in the measured order. From the stack with no layer, which wasn't the check's zero, they were 0.20 V off. The measured values were interpolated or scaled from other doses, and the other elements and quantities are unchecked at this one. No measured shift was compared for Ce. Measured with Gd alone, in other stacks: about −0.35 V from a cap of unknown dose, though +0.11 V without the gate's silicon overlayer (Caraveo-Frescas et al., Applied Physics Letters, 2012).", "limits": "There is no silicon channel, gate metal or fixed charge, and the layer was put at the interface by hand. The potentials have no explicit long-range electrostatics. PET-MAD's energies favour large dipoles more than r²SCAN's do, so it probably exaggerates differences between layers. The slab's free faces can set its gap. The melt's height is fixed by an assumed volume for each oxide, which the added thickness mostly repeats.", "note": "This is one small glass. Its step scatters from glass to glass by 0.6 to 1.2 V, depending on the layer, so only the mean of many is a prediction. A state's shares are of its weight inside VASP's PAW spheres, and another division would give other shares.", "zero_of_the_shifts": "The blank only adds HfO₂ to HfO₂, which should shift nothing, yet its vacuum step lies 0.41 ± 0.05 V from that of the stack with no layer, for an unknown cause. So the zero of these shifts is unsure by about that much, and those from the blank were mostly more negative than the measured ones.", "threshold_shift_of_all_cells_V": {"mean": -0.702, "standard_error": 0.07, "cells": 125, "mean_from_the_stack_with_no_layer": -0.285}, "r2SCAN": {"vacuum_step_hafnia_less_silica_eV": -0.581, "slab_gap_eV": 1.206, "highest_filled_state_shares": {"O": 0.92, "Si": 0.0, "Hf": 0.08, "Gd": 0.0, "Ce": 0.0}, "lowest_empty_state_shares": {"O": 0.0, "Si": 0.0, "Hf": 0.0, "Gd": 0.0, "Ce": 0.99}, "threshold_shift_V": -0.488, "largest_force_left_eV_per_angstrom": 0.185, "dopants": {"Ce": {"effective_coordination_number": 4.65, "oxygen_bond_angstrom": 2.209, "share_of_its_oxygens_on_Si": 0.4, "share_of_its_oxygens_on_Hf": 0.4}, "Gd": {"effective_coordination_number": 5.36, "oxygen_bond_angstrom": 2.32, "share_of_its_oxygens_on_Si": 0.41, "share_of_its_oxygens_on_Hf": 0.41}}, "Si_O_Si_bridges": 38, "oxygens_on_one_Si": 20, "O_O_bonds": 0}, "HSE06_on_that_structure": {"slab_gap_eV": 2.772}, "structure_from_the_learned_potentials": {"cell_angstrom": [10.5, 10.5, 31.0], "elements": "O O Si O Si O Si O O O O Si O Si O O Si O O O O O O Si O O O O Si O O O Si Si Si O O Si O O Si O Si O O Si Si O O Si O Si Si O Si Si O O O O O O O O O O O Si O O Si Si O O Hf Hf O O O Hf Hf O O O O Hf Hf O Hf O Hf Hf O O O O O O O Hf Hf O O O O O O O O O Hf Hf O O O Hf Hf O O Hf O Hf O O O O Hf O Hf Hf O Hf Hf O O O O O Hf O Hf O O O Gd O O O O O Gd Ce O O Ce O Ce O Gd Gd O O O O Gd O O Gd O O Ce Ce O O O Ce O", "tags": "000011001110110101010000001100001000010110110011101011110100011001001010111221221112122122212111212211112111122112121222212221112221122212121221111111111111111111111111111111111", "positions_angstrom": [[2.664, 7.051, 7.667], [5.564, 3.476, 8.139], [6.219, 0.589, 7.169], [2.446, 10.055, 9.079], [0.597, 3.97, 11.444], [7.092, 2.479, 10.91], [6.163, 3.412, 6.638], [1.375, 8.033, 5.634], [2.327, 2.556, 15.359], [6.8, 6.607, 10.301], [8.915, 10.113, 12.281], [8.824, 4.387, 7.456], [1.655, 3.749, 12.662], [5.452, 10.127, 11.667], [7.292, 1.156, 8.281], [8.284, 7.04, 13.379], [5.41, 6.345, 6.145], [4.211, 7.021, 10.051], [6.736, 7.254, 5.835], [4.152, 0.915, 16.296], [0.376, 8.959, 7.886], [8.032, 5.595, 8.136], [9.531, 3.603, 8.696], [0.558, 3.048, 8.718], [3.46, 4.846, 8.717], [6.916, 9.828, 6.434], [5.606, 8.482, 11.826], [6.507, 10.491, 10.475], [0.179, 8.973, 6.287], [4.008, 6.889, 5.451], [3.392, 2.081, 8.739], [5.607, 4.732, 5.821], [9.894, 7.071, 13.695], [7.649, 8.38, 6.626], [3.836, 6.4, 8.594], [9.908, 4.815, 6.316], [5.872, 1.86, 6.172], [10.015, 0.176, 11.224], [5.21, 6.528, 7.743], [1.488, 7.604, 9.908], [3.164, 2.152, 16.686], [7.77, 8.082, 8.236], [5.442, 7.001, 11.144], [9.378, 6.966, 10.009], [9.162, 8.438, 5.988], [3.307, 0.58, 8.116], [7.986, 6.813, 9.212], [3.996, 3.379, 17.348], [4.555, 2.558, 13.296], [0.934, 4.253, 6.21], [5.256, 5.965, 12.373], [4.21, 3.451, 9.002], [7.438, 1.224, 9.933], [2.097, 1.669, 17.851], [1.213, 9.044, 9.241], [6.943, 8.86, 17.171], [0.987, 2.714, 5.588], [4.336, 3.355, 10.623], [1.383, 4.032, 7.739], [1.86, 5.415, 5.577], [4.829, 0.07, 7.865], [1.146, 2.951, 10.229], [0.226, 9.587, 10.361], [2.594, 0.757, 6.661], [7.766, 3.491, 6.657], [10.081, 10.433, 21.91], [0.278, 0.039, 5.781], [2.464, 6.873, 6.047], [6.467, 8.361, 15.684], [0.528, 1.597, 7.97], [0.308, 6.884, 10.771], [1.073, 1.298, 6.44], [9.591, 1.739, 17.002], [8.405, 5.252, 17.231], [8.268, 5.02, 21.342], [2.421, 8.786, 25.129], [0.95, 8.789, 23.735], [3.666, 7.609, 16.718], [8.921, 8.798, 23.528], [2.422, 1.784, 25.128], [8.198, 9.006, 21.434], [0.836, 5.375, 10.734], [10.324, 6.932, 21.947], [1.275, 0.038, 25.549], [9.515, 5.292, 19.873], [2.422, 5.282, 25.126], [10.338, 3.536, 24.013], [6.873, 5.06, 19.736], [7.675, 5.288, 25.113], [3.72, 7.035, 25.499], [5.084, 7.037, 24.023], [6.014, 1.91, 21.272], [3.718, 0.036, 25.504], [7.655, 6.962, 21.305], [9.521, 8.727, 19.999], [6.889, 2.72, 16.92], [8.921, 1.787, 23.531], [7.719, 0.594, 20.84], [0.953, 5.285, 23.73], [5.082, 0.037, 24.025], [0.872, 5.243, 20.855], [6.346, 8.906, 20.688], [5.001, 0.226, 21.9], [4.326, 8.272, 19.391], [3.667, 8.791, 23.543], [6.049, 10.097, 17.694], [2.751, 5.449, 15.365], [5.048, 3.568, 21.897], [9.701, 2.084, 19.5], [6.197, 8.788, 23.729], [5.086, 3.536, 24.022], [0.528, 2.827, 18.155], [10.117, 3.726, 21.864], [6.199, 1.785, 23.736], [7.663, 3.066, 21.545], [10.34, 7.037, 24.011], [4.226, 8.944, 21.306], [8.972, 7.04, 25.481], [6.529, 0.035, 25.547], [7.674, 8.788, 25.114], [8.925, 5.289, 23.528], [5.997, 6.976, 19.906], [1.274, 3.537, 25.549], [8.97, 0.04, 25.491], [3.671, 1.784, 23.542], [2.426, 9.574, 20.772], [1.305, 4.167, 14.7], [4.452, 5.415, 19.417], [7.676, 1.786, 25.119], [10.336, 0.04, 24.016], [3.719, 3.532, 25.498], [5.681, 4.048, 18.218], [9.33, 1.78, 21.411], [6.199, 5.288, 23.728], [6.53, 3.54, 25.544], [1.277, 7.034, 25.544], [4.929, 6.987, 21.824], [8.97, 3.538, 25.484], [0.913, 8.315, 20.892], [3.671, 5.283, 23.542], [3.792, 5.163, 21.389], [0.953, 1.788, 23.734], [6.531, 7.039, 25.542], [1.368, 4.446, 19.007], [3.693, 9.566, 17.691], [0.208, 7.374, 12.3], [5.937, 2.274, 19.339], [2.328, 6.672, 21.366], [5.71, 5.295, 16.512], [0.496, 1.121, 12.091], [2.95, 1.974, 11.87], [8.834, 2.05, 12.925], [0.468, 4.164, 16.608], [0.173, 7.065, 16.916], [9.341, 7.003, 18.358], [2.29, 3.986, 21.386], [10.352, 10.184, 16.058], [7.225, 3.175, 13.937], [1.992, 6.025, 17.508], [5.853, 3.828, 12.138], [8.101, 0.446, 14.773], [6.032, 0.099, 13.136], [0.982, 7.084, 19.34], [9.048, 1.054, 10.229], [5.81, 1.584, 14.835], [1.533, 9.694, 16.861], [9.573, 3.738, 11.831], [7.735, 1.144, 18.286], [3.98, 0.167, 11.446], [10.401, 5.687, 14.338], [4.722, 6.499, 15.307], [7.701, 9.081, 13.796], [8.502, 9.428, 17.283], [9.938, 8.506, 14.55], [6.944, 7.576, 18.19], [8.623, 3.891, 15.876], [10.046, 2.866, 14.436]]}, "structure_after_r2SCAN": {"cell_angstrom": [10.5, 10.5, 31.0], "elements": "O O Si O Si O Si O O O O Si O Si O O Si O O O O O O Si O O O O Si O O O Si Si Si O O Si O O Si O Si O O Si Si O O Si O Si Si O Si Si O O O O O O O O O O O Si O O Si Si O O Hf Hf O O O Hf Hf O O O O Hf Hf O Hf O Hf Hf O O O O O O O Hf Hf O O O O O O O O O Hf Hf O O O Hf Hf O O Hf O Hf O O O O Hf O Hf Hf O Hf Hf O O O O O Hf O Hf O O O Gd O O O O O Gd Ce O O Ce O Ce O Gd Gd O O O O Gd O O Gd O O Ce Ce O O O Ce O", "tags": "000011001110110101010000001100001000010110110011101011110100011001001010111221221112122122212111212211112111122112121222212221112221122212121221111111111111111111111111111111111", "positions_angstrom": [[2.664, 7.051, 7.667], [5.564, 3.476, 8.139], [6.219, 0.589, 7.169], [2.446, 10.055, 9.079], [0.519, 3.992, 11.381], [7.053, 2.493, 10.882], [6.163, 3.412, 6.638], [1.375, 8.033, 5.634], [2.201, 2.627, 15.214], [6.742, 6.597, 10.283], [8.87, 10.078, 12.223], [8.824, 4.387, 7.456], [1.559, 3.843, 12.617], [5.418, 10.181, 11.613], [7.292, 1.156, 8.281], [8.143, 7.006, 13.173], [5.41, 6.345, 6.145], [4.175, 7.069, 10.033], [6.736, 7.254, 5.835], [3.944, 0.963, 16.168], [0.376, 8.959, 7.886], [8.032, 5.595, 8.136], [9.531, 3.603, 8.696], [0.558, 3.048, 8.718], [3.46, 4.846, 8.717], [6.916, 9.828, 6.434], [5.587, 8.534, 11.788], [6.49, 10.507, 10.432], [0.179, 8.973, 6.287], [4.008, 6.889, 5.451], [3.392, 2.081, 8.739], [5.607, 4.732, 5.821], [9.729, 7.035, 13.608], [7.649, 8.38, 6.626], [3.836, 6.4, 8.594], [9.908, 4.815, 6.316], [5.872, 1.86, 6.172], [9.992, 0.182, 11.223], [5.21, 6.528, 7.743], [1.458, 7.617, 9.917], [3.029, 2.251, 16.557], [7.77, 8.082, 8.236], [5.397, 7.051, 11.122], [9.323, 7.005, 10.025], [9.162, 8.438, 5.988], [3.307, 0.58, 8.116], [7.95, 6.811, 9.211], [3.89, 3.47, 17.182], [4.512, 2.632, 13.294], [0.934, 4.253, 6.21], [5.15, 6.06, 12.374], [4.21, 3.451, 9.002], [7.426, 1.242, 9.915], [1.968, 1.761, 17.732], [1.208, 9.056, 9.241], [6.732, 8.95, 16.96], [0.987, 2.714, 5.588], [4.324, 3.371, 10.62], [1.383, 4.032, 7.739], [1.86, 5.415, 5.577], [4.829, 0.07, 7.865], [1.121, 2.929, 10.23], [0.234, 9.632, 10.352], [2.594, 0.757, 6.661], [7.766, 3.491, 6.657], [9.86, 10.588, 21.677], [0.278, 0.039, 5.781], [2.464, 6.873, 6.047], [6.258, 8.445, 15.467], [0.528, 1.597, 7.97], [0.268, 6.873, 10.738], [1.073, 1.298, 6.44], [9.42, 1.834, 16.88], [7.984, 5.098, 17.304], [8.003, 5.176, 21.168], [2.174, 8.957, 24.888], [0.704, 8.96, 23.494], [3.395, 7.782, 16.512], [8.674, 8.968, 23.287], [2.176, 1.955, 24.887], [7.965, 9.156, 21.218], [0.763, 5.36, 10.599], [10.117, 7.136, 21.715], [1.028, 0.208, 25.308], [9.291, 5.443, 19.746], [2.175, 5.453, 24.885], [10.092, 3.706, 23.772], [6.619, 5.211, 19.612], [7.429, 5.458, 24.872], [3.473, 7.205, 25.257], [4.838, 7.207, 23.782], [5.781, 2.084, 21.07], [3.472, 0.206, 25.262], [7.449, 7.138, 21.065], [9.264, 8.892, 19.764], [6.712, 2.753, 16.696], [8.675, 1.957, 23.29], [7.481, 0.751, 20.654], [0.707, 5.455, 23.489], [4.836, 0.207, 23.784], [0.64, 5.39, 20.737], [6.112, 9.068, 20.46], [4.759, 0.389, 21.658], [4.138, 8.359, 19.186], [3.421, 8.961, 23.301], [5.87, 10.219, 17.455], [2.537, 5.549, 15.2], [4.823, 3.738, 21.668], [9.516, 2.205, 19.341], [5.95, 8.958, 23.488], [4.839, 3.706, 23.781], [0.384, 2.893, 18.058], [9.881, 3.87, 21.666], [5.952, 1.955, 23.495], [7.431, 3.218, 21.345], [10.094, 7.207, 23.77], [4.015, 9.097, 21.079], [8.725, 7.21, 25.24], [6.282, 0.205, 25.306], [7.427, 8.958, 24.873], [8.678, 5.459, 23.286], [5.77, 7.135, 19.704], [1.028, 3.707, 25.308], [8.724, 0.21, 25.25], [3.424, 1.954, 23.301], [2.24, 9.694, 20.386], [1.141, 4.204, 14.616], [4.242, 5.544, 19.152], [7.43, 1.956, 24.877], [10.09, 0.21, 23.774], [3.472, 3.702, 25.257], [5.597, 4.226, 17.99], [9.085, 1.94, 21.227], [5.952, 5.458, 23.487], [6.283, 3.71, 25.302], [1.031, 7.204, 25.303], [4.706, 7.141, 21.598], [8.723, 3.709, 25.243], [0.666, 8.503, 20.634], [3.424, 5.453, 23.301], [3.581, 5.322, 21.149], [0.706, 1.958, 23.492], [6.284, 7.209, 25.301], [1.113, 4.544, 18.898], [3.316, 9.721, 17.62], [0.182, 7.297, 12.292], [5.792, 2.473, 19.142], [2.107, 6.822, 21.103], [5.474, 5.406, 16.233], [0.435, 1.129, 12.13], [2.904, 2.027, 11.912], [8.732, 2.06, 12.837], [0.317, 4.171, 16.502], [-0.128, 6.867, 16.724], [9.09, 7.051, 18.191], [2.078, 4.157, 21.222], [10.069, 10.397, 15.83], [7.185, 3.221, 13.888], [1.824, 6.099, 17.422], [5.835, 3.915, 12.145], [8.077, 0.5, 14.668], [6.015, 0.168, 13.063], [0.728, 7.264, 19.105], [9.029, 1.083, 10.242], [5.736, 1.605, 14.862], [1.162, 9.773, 16.774], [9.495, 3.767, 11.756], [7.524, 1.212, 18.18], [3.948, 0.212, 11.392], [10.138, 5.624, 14.267], [4.438, 6.673, 15.107], [7.576, 9.038, 13.642], [8.303, 9.474, 17.029], [9.722, 8.459, 14.46], [6.712, 7.665, 17.968], [8.488, 3.962, 15.767], [9.941, 2.847, 14.363]]}, "run_times": ["melt and quench of 2 cells with the learned potential PET-MAD, 64 runs (177 atoms): 2,506 to 5,642 s each on 4 vCPUs (AMD EPYC, Intel Xeon).", "r²SCAN relaxation in VASP, 128 runs (177 atoms): 2,319 to 20,330 s each on 16 vCPUs (AMD EPYC, Intel Xeon).", "HSE06 single point in VASP, 4 runs (177 atoms): 1,984 to 5,320 s each on 16 vCPUs (AMD EPYC)."]}